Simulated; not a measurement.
{"formula": "Cs2NaScBr6", "space_group": "Fm-3m", "property": "spin–orbit splittings at the band edges", "method": {"name": "r²SCAN with spin–orbit coupling", "program": "dft", "known_error": "In our tests on 11 semiconductors with no atom heavier than tellurium, r²SCAN's split-off energies were typically 5% under the measured ones (in Carrier and Wei, arXiv:cond-mat/0403409), while its gaps are usually too narrow, and its spin splittings have had only one test against measurement (Sakano et al., arXiv:1205.3005)."}, "notes": ["The bands, and so the gap, were made self-consistent with spin–orbit coupling, with no atom moved.", "The crystal has an inversion, which with time reversal keeps every level twofold, so no band's spins are split.", "The remaining notes are on the crystal's structure and ground state.", "The gap of a halide in r²SCAN+rVV10 is typically 25 to 35% too narrow, by our tests."], "structure": {"cell": {"a": 10.977}, "sites": [["Cs", "8c", 0.25, 0.25, 0.25], ["Na", "4a", 0, 0, 0], ["Sc", "4b", 0.5, 0.5, 0.5], ["Br", "24e", 0.2597, 0, 0]], "relaxed_in": "r²SCAN+rVV10", "starting_structure": "a calculated one from the Materials Project"}, "values": {"r²SCAN_gap_without_the_coupling_eV": 3.56, "r²SCAN_gap_with_the_coupling_eV": 3.46, "valence_top_at": "Γ", "conduction_bottom_at": "X", "valence_spin_splitting_meV": 0, "valence_spin_splitting_coefficient_α_eV_Å": 0, "conduction_spin_splitting_meV": 0, "conduction_spin_splitting_coefficient_α_eV_Å": 0}, "ground_state": {"method": "r²SCAN+rVV10", "program": "dft", "energy_above_hull_meV_per_atom": 0, "magnetic_order": "none"}, "notes_on_the_results": {"notes": ["Without the coupling, the valence edge at Γ is a threefold level. With it, the second pair of levels there lies under 1 meV lower than the first, and the third 187 meV lower. The closest fit to one threefold level has a split-off energy of 187 meV. That doesn't count as a value, since without the coupling another level lies only 269 meV beyond it, and may be among those pairs.", "Without the coupling, the conduction edge isn't a threefold level that lies clear of the other bands, so it gets no split-off energy."]}, "run_times": {"this_property": ["r²SCAN single point, 2 runs (10 atoms): 5 s (3×3×3 k-mesh) and 6 s (5×5×5 k-mesh) on 4 vCPUs.", "r²SCAN single point with band energies, 2 runs (10 atoms, 3×3×3 k-mesh): 6 s (bands at 21 k-points) and 6 s (bands at 5 k-points) on 4 vCPUs.", "r²SCAN+SOC single point with band energies (10 atoms, 3×3×3 k-mesh, with a search for the band edges over many further k-points): 6 s on 16 vCPUs (AMD EPYC).", "Together these used 3.1 vCPU-minutes."]}}